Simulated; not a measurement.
{"formula": "Tl2Cr2SnS6", "space_group": "P-31m", "property": "Bader charges", "method": {"name": "r²SCAN, with Bader's analysis of the density", "program": "our DFT code", "known_error": "In our tests on over 100 crystals, our DFT code's and VASP's mean charges of an element differed by 0.01 e in the median, and by about 0.3 e at most, in perchlorates, where our DFT code's match a calculation with all the electrons."}, "notes": ["A Bader charge is not an oxidation state: in a salt it's usually smaller, and in an alloy it also counts how the atoms share the space.", "Our own script averages the atoms' charges, and gives any maximum of the density on a bond between two like atoms of a non-metal or metalloid to those atoms.", "The values leave out spin–orbit coupling.", "The remaining notes are on the crystal's structure and ground state.", "r²SCAN can choose the wrong magnetic order, or give one to a crystal that really has none."], "caution": "The crystal's structure or ground state is in some doubt; see the notes after the results.", "values": {"mean_charges_e": {"Tl": 0.65, "Cr": 1.42, "Sn": 1.7, "S": -0.97}, "mean_basin_volumes_Å3": {"Tl": 30.7, "Cr": 9.8, "Sn": 14.5, "S": 26.1}}, "structure": {"cell": {"a": 6.252, "c": 7.656}, "sites": [["Tl", "2c", "1/3", "2/3", 0], ["Cr", "2d", "1/3", "2/3", 0.5], ["Sn", "1b", 0, 0, 0.5], ["S", "6k", 0.3481, 0, 0.3251]], "relaxed_in": "r²SCAN", "starting_structure": "a calculated one from the Open Quantum Materials Database"}, "ground_state": {"method": "r²SCAN", "program": "our DFT code", "energy_above_hull_meV_per_atom": 1, "magnetic_order": "antiferromagnetic"}, "notes_on_the_results": {"notes": ["The basins leave out 3% of the cell, where the density is under 0.001 electrons per bohr³.", "The remaining notes are on the crystal's structure and ground state.", "The crystal's relaxation began in space group P-3 with 11 atoms in the primitive cell, and ended within 0.03 Å of the higher symmetry of space group P-31m.", "In its magnetic order, a distortion shifts atoms by up to 0.01 Å, which is averaged out in the structure that is given.", "Without a U, the gap in r²SCAN of a compound with moments on an open d shell can be several times too narrow."]}, "run_times": {"this_property": ["Our DFT code, r²SCAN single point with Bader charges (22 atoms, 72 k-points, spin-polarised): 36 s on 16 vCPUs (AMD EPYC)."]}}